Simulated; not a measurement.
{"formula": "MoSn2", "space_group": "P6_222", "property": "vacancy", "of": {"defect": "Mo vacancy", "site": ["Mo", "3c", 0.5, 0, 0], "charge": 0}, "method": {"name": "r²SCAN supercell, relaxed in a fixed cell", "program": "dft", "known_error": "In 25 pure metals the vacancy's energy was 0.3 eV from the measured one on average and up to 1.1 eV off; no alloy or metallic compound was checked, and of magnetic compounds only two oxides, whose O vacancies were 0.3 and 0.9 eV too high."}, "notes": ["It is in a supercell of 54 atoms that repeats every 9.5 Å.", "An element's sites are numbered in the order in which the structure lists them.", "The values leave out spin–orbit coupling.", "The remaining notes are on the crystal's structure and ground state.", "r²SCAN puts grey tin, the reference for Sn, about 0.1 eV per atom too far below white tin, the metal (against the real difference in Mehl et al., arXiv:2010.07168). So a metal's formation energy can be about 0.1 eV too high for each Sn atom, as our fit to measured intermetallics also finds, with a wide scatter. That changes its energy above the hull only where elemental Sn is a competing phase."], "caution": "Some of these results are doubtful; see the notes after them.", "structure": {"cell": {"a": 5.512, "c": 14.242}, "sites": [["Mo", "3a", 0, 0, 0], ["Mo", "3c", 0.5, 0, 0], ["Sn", "6f", 0.5, 0, 0.3968], ["Sn", "6j", 0.1673, 0.3346, 0.5]], "relaxed_in": "r²SCAN", "starting_structure": "a calculated one from the Materials Project"}, "values": {"formation_energy_with_its_atom_put_in_its_element_eV": 0.82, "the_same_with_no_atom_moved_eV": 1.09, "element_as": "bcc Mo (space group Im-3m)", "change_of_net_moment_muB": 0.0}, "ground_state": {"method": "r²SCAN", "program": "dft", "energy_above_hull_meV_per_atom": 61, "magnetic_order": "none"}, "notes_on_the_results": {"notes": ["Of the sites that DFT relaxed, the cheapest is Mo2.", "Relaxing moves the nearest atoms: 2 Mo by under 0.01 Å; 8 Sn by 0.03 Å inwards on average.", "A learned potential (PET-OMat) gave DFT its first guesses, and found no other low minimum by pushing the atoms around this vacancy. Also relaxed: Mo1, 0.08 eV higher (its largest move is Sn's 0.10 Å).", "The crystal lies above a mixture that has elemental Mo, so Mo's chemical potential in it may be above the element's, which would raise the energy by as much."]}, "run_times": {"this_property": ["The learned potential PET-OMat, relaxations of a supercell with a vacancy (53 atoms, 2 defect positions): 23 s on 16 vCPUs (Intel Xeon).", "r²SCAN relaxation in a fixed cell, 3 runs (18 k-points): from 62 s (53 atoms, 5 steps) to 81 s (54 atoms, 5 steps) on 16 vCPUs (Intel Xeon), summing to 3.5 min.", "r²SCAN single point, 9 runs: from 22 s (18 atoms, 432 k-points) to 4.0 min (53 atoms, 144 k-points) on 16 vCPUs (Intel Xeon), summing to 16 min.", "r²SCAN single point (18 atoms, 54 k-points): 25 s on 4 vCPUs (Intel Xeon).", "Together these used 5.4 vCPU-hours.", "Its runs, timed or not, include those on the perfect crystal, but not any shared ones behind its element's energy."]}}